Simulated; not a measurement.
{"formula": "Li2Mn3TeO8", "space_group": "C2/c", "property": "magnetic ordering temperature, exchange couplings and magnons", "method": {"name": "r²SCAN+U (U = 1.7 eV on Mn) fit to collinear orders' energies, with a classical Monte Carlo", "program": "The DFT code and UppASD 6.0.2", "known_error": "On oxides and fluorides with a U it was mostly too low, and came within a quarter of the measured ordering temperature for 7 of 9 in our first test but only 1 of 11 in a second, where it gave 0.1 to 2 times the measured one, and it was far too high for a ferromagnetic iodide."}, "notes": ["The couplings are from the energies of collinear orders, with the relaxed crystal held. 22 runs were made, in cells of up to 56 atoms. The k-meshes have 36 to 64 points.", "The magnons are from linear spin-wave theory without anisotropy.", "The Curie–Weiss temperature is much rougher than an ordering temperature, and can have the wrong sign where couplings compete.", "A coupling's neighbours are the number of such pairs that an atom of its first site has, on average.", "With a U the couplings and magnons may still be too strong. Classical spins order too low, which can hide that in the temperature.", "An element's sites are numbered as they come in the structure.", "The values leave out spin–orbit coupling.", "The remaining notes are on the crystal's structure and ground state.", "In our tests on oxides, the gap in r²SCAN with a U missed measured ones by 0.5 eV on average, and was about as often too wide as too narrow.", "r²SCAN+U can choose the wrong magnetic order, or give one to a crystal that really has none."], "caution": "Some of these results are doubtful; see the notes after them.", "values": {"neel_temperature_K": 90, "mean_field_temperature_K": 171, "curie_weiss_temperature_K": -20, "model_keeps_the_order": true, "magnon_bandwidth_meV": 40, "fastest_magnon_speed_km_per_s": 4.1, "slowest_magnon_speed_km_per_s": 1.7, "mean_spins_with_what_they_induce_μB": {"Mn1": 5.0, "Mn2": 4.0, "Mn3": 4.0}, "chief_couplings": [{"pair": "Mn1–Mn3", "distance_Å": 3.0, "neighbours": 2, "spins": "opposed", "J_meV": -8.1}, {"pair": "Mn2–Mn3", "distance_Å": 3.0, "neighbours": 2, "spins": "parallel", "J_meV": 15.6}, {"pair": "Mn1–Mn2", "distance_Å": 3.01, "neighbours": 2, "spins": "opposed", "J_meV": -7.2}, {"pair": "Mn2–Mn2", "distance_Å": 5.4, "neighbours": 2, "spins": "opposed", "J_meV": -2.3}]}, "structure": {"cell": {"a": 10.39, "b": 6.013, "c": 10.803, "beta": 109.83}, "sites": [["Li", "8f", 0.1845, 0.2406, 0.2905], ["Mn", "4a", 0, 0, 0], ["Mn", "4b", 0, 0.5, 0], ["Mn", "4c", 0.25, 0.25, 0], ["Te", "4e", 0, 0.7291, 0.25], ["O", "8f", 0.107, 0.2714, 0.6325], ["O", "8f", 0.1161, 0.0448, 0.8621], ["O", "8f", 0.117, 0.4904, 0.8634], ["O", "8f", 0.123, 0.271, 0.0906]], "relaxed_in": "r²SCAN+U (U = 1.7 eV on Mn)", "starting_structure": "a calculated one from the Materials Project"}, "ground_state": {"method": "r²SCAN+U", "program": "dft", "energy_above_hull_meV_per_atom": 26, "magnetic_order": "antiferromagnetic"}, "notes_on_the_results": {"notes": ["They are fitted to E = −Σ J e·e over pairs of unit vectors, so a positive J favours parallel spins. There are 16 couplings, out to 6.0 Å, which take in those of longer bonds. Of the couplings, 12 are too small to tell from none, and taken as none. The fit has no separate term for 3 bonds within that reach, the shortest at 6.01 Å, so their couplings are either missing or taken in by others. The fit misses the energies by 0.62 meV per spin, where those energies span 34 meV per spin. With only 7 of the couplings it misses by 0.91, so the others may be standing in for something else, and the results are rough.", "All of one atom's couplings add up to: Mn1 +30.7, Mn2 +50.3, Mn3 +47.4 meV. In such a sum each counts as positive where it favours this order. In the model, parallel spins lie 22 meV per spin above this order, with the structure held.", "In the model this order is stable against every small turn, so no spiral, canting or other order lies lower.", "With the same couplings, quantum spins that all had one S would have mean-field and Curie–Weiss temperatures (S + 1)/S times as large as these classical ones. But the model's moments differ in size, and if the real spins do too, no such factor holds.", "The remaining notes are on the crystal's structure and ground state.", "Another structure of this formula, one from the Materials Project in space group Cmc2_1, lies 17 meV per atom below the crystal."]}, "run_times": {"this_property": ["r²SCAN+U single point, 22 runs (spin-polarised): from 11 s (28 atoms, 64 k-points) to 2.3 min (56 atoms, 36 k-points) on 16 vCPUs, summing to 21 min.", "UppASD, classical Heisenberg Monte Carlo temperature scan with the model's ground state and spin waves (6 spins and 14 couplings per cell, supercells of some thousands of spins): 34 s on 16 vCPUs (AMD EPYC).", "Together these used 5.7 vCPU-hours."]}}